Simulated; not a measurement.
{"formula": "IrPd2Zn3Ga3", "space_group": "P-62m", "property": "optical response and colour of a metal", "method": {"name": "r²SCAN", "program": "dft", "known_error": "In our tests on 21 metals, its reflectance near 633 nm missed the measured one by 4 percentage points in the median, but by 19 to 28 in copper, TiN and AuAl₂, and in an earlier test by 38 in VN."}, "notes": ["The spectrum is that of independent particles, without local fields or spin–orbit coupling. The free electrons' damping isn't calculated, but taken as 0.1 eV. The transitions between bands are smeared by 0.1 eV, and their lifetimes, which would smooth peaks and dips, are left out.", "A reflectance is a flat surface's at normal incidence, and the colour is that of its mirror reflection in daylight. They and ε are means over polarisations. The film is free-standing and has that mean ε, and the sunlight is AM1.5G. The sphere is far smaller than the wavelength, and a value for a range is a mean over photon energy.", "The lowest plasmon is taken as the first energy at which ε₁ rises through zero with an ε₂ under 2, or under 5 if that zero is sharp. The strongest peak of energy loss can lie far higher. Over 8 eV ε₁ often grazes zero, so the plasmon can be many eV wide, and another zero could have counted. Its energy hasn't been tested against measurement."], "structure": {"cell": {"a": 7.127, "c": 3.03}, "sites": [["Ir", "1a", 0, 0, 0], ["Pd", "2d", "1/3", "2/3", 0.5], ["Zn", "3f", 0.3826, 0, 0], ["Ga", "3g", 0.7136, 0, 0.5]], "relaxed_in": "r²SCAN", "starting_structure": "a calculated one from the Alexandria database"}, "values": {"unscreened_plasma_energy_of_free_electrons_eV": 4.8, "least_unscreened_plasma_energy_over_polarisations_eV": 4.14, "polarisation_of_plasmon_and_onset": "across c", "lowest_plasmon_eV": 17.02, "interband_onset_eV": null, "reflectance_percent": {"450 nm": 55, "550 nm": 59, "633 nm": 62, "650 nm": 62}, "permittivity_at_633_nm": {"ε1": -5.4, "ε2": 19}, "interband_ε2": {"0.5 eV": 87, "0.75 eV": 67, "1 eV": 33, "1.25 eV": 32, "1.5 eV": 28, "2 eV": 19, "3 eV": 11, "5 eV": 8.4}, "plasmonic_quality_−ε1/ε2_at_633_nm": 0.28, "colour_CIELAB": {"L*": 82, "a*": 0, "b*": 4, "C*": 4}, "sunlight_absorbed_by_an_opaque_piece_percent": 35, "daylight_through_a_10_nm_film_percent": 24, "width_of_hyperbolic_range_eV": 0.0, "absorption_of_a_small_sphere_in_water_um2_per_um3": {"400 to 700 nm": 18, "700 to 1350 nm": 3.5}, "mean_interband_ε2_from_800_to_2500_nm": 46}, "ground_state": {"method": "r²SCAN", "program": "dft", "energy_above_hull_meV_per_atom": 96, "magnetic_order": "none"}, "notes_on_the_results": {"notes": ["The free electrons' plasma energy is 4.80 eV (5.1 across c and 4.1 along c). The plasmon is given for light polarised across c, where the crystal conducts best. With the transitions between bands, the lowest plasmon lies at 17.02 eV, where that polarisation's ε₁ rises through zero and ε₂, with the free electrons' part, is 0.89.", "For light polarised across c, the ε₂ of the transitions between bands is already over 1 at 0.3 eV, the lowest energy that is looked at, so no onset is given. A clear window, in which it stays under 1 just above the plasmon, is looked for only where the plasmon lies under 5 eV.", "At 633 nm, by axis, ε is −11 + 17i across c and 5.3 + 24i along c. Depending on the polarisation, it reflects 66% across c and 53% along c, a contrast of 13 points.", "The absorption of a small sphere of it in water has no strong, clear peak between 0.5 and 5 eV, but rises to 59 μm² per μm³ by 5 eV. The sphere's plasmon needs ε₁ near −3.5 and a small ε₂.", "From 0.81 eV to 2.43 eV, ε₁ is negative for one polarisation and positive for another, and that is the widest of several such stretches. But to count as hyperbolic it has to be larger in size than ε₂ in both, and no such range is 0.05 eV wide. Within that stretch it comes nearest at 0.93 eV, where ε is −54 + 54i across c and 12 + 12i along c."]}, "run_times": {"this_property": ["r²SCAN single point with independent-particle optics (9 atoms, 504 k-points, 123 bands, k·p interpolation between the k-points): 86 s on 4 vCPUs (AMD EPYC)."]}}